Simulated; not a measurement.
{"property": "energy of a planar fault in a random alloy", "host": "Al", "host_structure": "fcc", "alloy": "Al(1−x)Ag(x) at x = 0.167", "fault": "intrinsic stacking fault on (1 1 1)", "series": ["The intrinsic stacking fault on (1 1 1) in fcc Al(1−x)Ag(x)"], "definition": "The energy is the excess over the same cell before it slips, for each unit of area. It's the mean over six planes, each slipped in turn, with no atoms changing places, and so with no segregation. The alloy is taken as random, in the host's structure, and needn't be stable so.", "method": "r²SCAN, with plane waves and PAW, in a leaning periodic cell of 72 atoms with no vacuum, and one fault in its 14 Å. The cell is a special quasirandom one of our own making, with as many guests in each plane, annealed so that their pairs, and the changes in those on slipping, are near a random alloy's. Its volume and atoms were relaxed. After each slip the atoms and the cell's height relaxed again. The plane waves faded out smoothly about a cutoff of 420 eV, with Gaussian smearing of 0.2 eV, and energies are taken to zero width. It was relaxed on 4×4×3 k-points, and its energy is on 9×9×6. The DFT code's search for lower electronic states ran on each final structure, on the coarser mesh, and included magnetic ones. PBEsol and RPBE repeated every slip as single points on r²SCAN's structures, at 330 and 330 eV. The structures were scaled by 1.005 for PBEsol and 1.018 for RPBE, which brings the pure host to that functional's own volume. There is no spin–orbit coupling, and no vibration or temperature. r²SCAN took 3 such cells, from different seeds, and the energy is their mean. The other methods took the first alone, and add r²SCAN's change from that to the mean. The details below are the first's.", "known_errors": "The changes from the pure host missed their check against six measured alloys, of Cu, Ag, Ni and Ge. All fell, as measured, but five fell too far, and the median error was 91% (19 mJ/m²). In Cu that can take the energy below zero, where the measured ones stay positive. The one semiconductor was GeSi, whose measured change is within its own error. Real alloys needn't be random. Denser k-meshes moved three metallic alloys' energies by about 2 mJ/m² or less, which is up to a third of a small one. Six pure metals in this short cell were within 3 mJ/m² of their own records, which is 16% for Ag. Dilute cells from different seeds can be alike, and then understate the error. ", "fault_energy_mJ_per_m2": {"r2SCAN": 186, "PBEsol": 173, "RPBE": 150}, "by_cell_r2SCAN_mJ_per_m2": [186, 184, 189], "by_slip_mJ_per_m2": {"r2SCAN": [152, 154, 193, 194, 214, 208], "PBEsol": [148, 145, 173, 179, 197, 192], "RPBE": [125, 124, 153, 157, 174, 168]}, "standard_deviation_of_single_slips_r2SCAN_mJ_per_m2": 26.8, "at_the_fault_r2SCAN": {"on_the_coarser_mesh_mJ_per_m2": 186, "bonds_across_a_plane": {"Ag–Ag": {"count": 1.0, "mean_ang": 2.91}, "Ag–Al": {"count": 10.0, "mean_ang": 2.871}, "Al–Al": {"count": 25.0, "mean_ang": 2.86}}}, "before_the_slip_r2SCAN": {"a_ang": 4.02, "a_over_the_host's": 1.0063, "bonds_in_the_cell": {"Ag–Ag": {"count": 12.0, "mean_ang": 2.918}, "Ag–Al": {"count": 120.0, "mean_ang": 2.837}, "Al–Al": {"count": 300.0, "mean_ang": 2.842}}, "cell_ang": [[8.528, -4.924, 0.0], [0.0, 9.847, 0.0], [0.0, 0.0, 13.926]], "atoms_ang": ["Al 1.423 0.844 1.166", "Al 2.878 3.293 1.173", "Al 4.266 0.791 1.141", "Ag 5.741 3.206 1.131", "Al 7.113 0.793 1.157", "Al 0.009 8.210 1.167", "Al 1.418 5.748 1.149", "Al 2.825 -1.633 1.162", "Ag 4.240 5.770 1.142", "Al 5.673 -1.650 1.162", "Al 7.101 -4.101 1.154", "Al 0.013 3.275 1.167", "Al 2.831 1.626 3.493", "Ag 4.250 4.045 3.528", "Al 5.697 1.614 3.499", "Al 7.102 4.086 3.489", "Al 0.032 6.548 3.487", "Al 1.409 -0.830 3.478", "Al 2.877 6.548 3.480", "Al 4.263 -0.791 3.477", "Ag 5.731 -3.248 3.462", "Al 7.117 -0.805 3.473", "Al -0.002 1.634 3.473", "Al 1.424 4.110 3.472", "Al 0.006 -0.020 5.790", "Al 1.423 2.449 5.807", "Al 2.857 0.030 5.804", "Al 4.280 2.472 5.820", "Al 5.707 0.039 5.833", "Al 7.106 2.478 5.802", "Al 0.000 4.925 5.798", "Al 1.426 7.372 5.781", "Al 2.821 4.910 5.812", "Ag 4.228 -2.403 5.821", "Al 5.669 4.972 5.781", "Ag 7.166 -2.451 5.853", "Al 1.443 0.834 8.128", "Al 2.843 3.281 8.122", "Al 4.275 0.834 8.133", "Al 5.683 3.312 8.092", "Al 7.109 0.848 8.127", "Ag 0.034 8.251 8.109", "Ag 1.416 5.711 8.151", "Al 2.851 -1.636 8.125", "Al 4.263 5.718 8.119", "Al 5.681 -1.653 8.113", "Al 7.098 -4.117 8.139", "Al -0.020 3.289 8.149", "Al 2.826 1.642 10.437", "Al 4.278 4.104 10.444", "Ag 5.655 1.662 10.449", "Al 7.091 4.111 10.462", "Al -0.008 6.582 10.429", "Al 1.404 -0.823 10.467", "Al 2.859 6.554 10.431", "Ag 4.239 -0.879 10.439", "Al 5.702 -3.295 10.433", "Al 7.088 -0.820 10.424", "Al -0.004 1.655 10.445", "Al 1.413 4.101 10.456", "Al -0.007 0.005 12.759", "Al 1.437 2.461 12.772", "Al 2.823 -0.015 12.779", "Al 4.260 2.447 12.762", "Al 5.667 -0.037 12.763", "Al 7.092 2.473 12.753", "Ag -0.052 4.935 12.757", "Al 1.381 7.385 12.749", "Ag 2.845 4.921 12.710", "Al 4.263 -2.469 12.775", "Al 5.681 4.947 12.780", "Al 7.108 -2.468 12.770"]}, "run_times": ["r²SCAN relaxation of the perfect crystal, in the DFT code (1 atoms): 9 s on 8 vCPUs (AMD EPYC).", "r²SCAN relaxation and single point of the perfect alloy, in the DFT code, 3 runs (72 atoms): 536 to 971 s each on 16 vCPUs (AMD EPYC).", "r²SCAN relaxation and single point of the alloy, slipped on one plane, in the DFT code, 18 runs (72 atoms): 403 to 973 s each on 16 vCPUs (AMD EPYC).", "PBEsol search for the perfect crystal's volume, in the DFT code (1 atoms): 4 s on 8 vCPUs (AMD EPYC).", "PBEsol single points on r²SCAN's structures, in the DFT code, 7 runs (72 atoms): 150 to 210 s each on 16 vCPUs (AMD EPYC).", "RPBE search for the perfect crystal's volume, in the DFT code (1 atoms): 5 s on 8 vCPUs (AMD EPYC).", "RPBE single points on r²SCAN's structures, in the DFT code, 7 runs (72 atoms): 163 to 181 s each on 16 vCPUs (AMD EPYC)."]}